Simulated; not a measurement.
{"formula": "ScPSe2S2", "space_group": "P-1", "property": "lattice thermal conductivity", "of": {"temperature_K": 600}, "method": {"name": "the phonons' Boltzmann equation with three-phonon, four-phonon and isotope scattering, and wave-like tunnelling between branches, on forces from r²SCAN+rVV10", "program": "The DFT code, phono3py 4.13 and FourPhonon 1.3, with our own scripts for the force constants", "known_error": "In our test of r²SCAN+rVV10 near 300 K on 14 crystals of layers or chains, and none of molecules, it was typically a factor of 1.4 from the measured value, and mostly too high."}, "notes": ["Se and S are ordered here on sites with like surroundings, over which a real sample may mix them at random. The conductivity is the ordered model's. Scattering by disorder is left out, so the disordered alloy's may be several times lower, above all where it mixes unlike masses.", "The conductivity is a mean over directions, for the perfect lattice as it is at 0 K, whether or not that survives to this temperature.", "The force constants were fitted to the forces in 142 randomly displaced supercells, with Born charges found by perturbation theory with r²SCAN.", "Across weak bonds the value is the least sure: in three layered crystals, other random supercells moved it by 11 to 24%, and the ratio of the best direction to the worst by up to 37%.", "The strongest bonds set the cubic forces' share, which says little of a loosely held atom.", "The carriers' medians are weighted by the heat that each mode carries, and that of the free path needn't be the product of the other two. These medians follow whichever modes still carry the heat, so more scattering can raise them.", "The carriers' speed along a direction is only its part that way, and the figures that name no direction are of the mean.", "Branches are counted from the lowest at each wavevector.", "The phonons' mesh has 729 wavevectors, and a listed mode's share of the heat is that of all its equivalent wavevectors together. The modes nearest Γ also stand for the longer waves that the mesh misses, so their shares, and those of the lowest frequencies, depend on the mesh.", "Tunnelling between branches is in the conductivity, and is left out of the shares of the heat and of the medians.", "An element's sites are numbered in the order in which the structure lists them.", "Wavevectors q are in the reciprocal axes of the conventional cell.", "The remaining notes are on the crystal's structure and ground state.", "The gap in r²SCAN+rVV10 is typically 20 to 30% too narrow, by our tests."], "caution": "Some of these results are doubtful; see the notes after them.", "values": {"conductivity_W_per_m_K": 1.1, "conductivity_by_axis_W_per_m_K": {"a": 1.7, "b": 1.2, "c": 0.46}, "principal_conductivities_W_per_m_K": [0.44, 1.2, 1.7], "isotopically_pure_conductivity_W_per_m_K": 1.1, "conductivity_in_100_nm_grains_W_per_m_K": 0.95, "conductivity_by_axis_within_one_100_nm_grain_W_per_m_K": {"a": 1.5, "b": 1.0, "c": 0.38}, "frequency_below_which_heat_is_carried_in_100_nm_grains_cm-1": {"50%": 38, "90%": 136}, "percent_of_heat_by_the_lowest_three_branches_in_100_nm_grains": 77, "lattice_thermal_diffusivity_mm2_per_s": 0.67, "isochoric_heat_capacity_MJ_per_m3_K": 1.67, "heat_carriers": {"median_free_path_nm": 15, "median_speed_km_per_s": 2.0, "median_lifetime_ps": 6.3, "percent_of_heat_capacity_that_carries_half_the_heat": 0.91}, "heat_carriers_along_the_best_direction": {"median_speed_km_per_s": 1.8, "median_lifetime_ps": 6.0, "percent_of_heat_capacity_that_carries_half_the_heat": 0.69}, "heat_carriers_along_the_worst_direction": {"median_speed_km_per_s": 1.2, "median_lifetime_ps": 9.1, "percent_of_heat_capacity_that_carries_half_the_heat": 0.28}, "frequency_below_which_heat_is_carried_cm-1": {"50%": 34, "90%": 113}, "percent_of_heat_by_frequency_cm-1": {"0 to 20": 15, "20 to 40": 45, "40 to 60": 20, "60 to 80": 5, "80 to 100": 3, "100 to 120": 2, "120 to 140": 2, "140 to 160": 2, "160 to 180": 1, "180 to 200": 1, "over 200": 5}, "percent_of_heat_by_branch": {"1": 26, "2": 29, "3": 26, "4": 3, "5": 1, "6": 1, "7 to 36": 13}, "modes_that_carry_the_most_heat": [{"branch": 3, "at": "q = (1/9, 0, 0)", "equivalent_wavevectors": 2, "frequency_cm-1": 30, "speed_km_per_s": 4.8, "lifetime_ps": 12, "percent_of_heat": 2.2}, {"branch": 2, "at": "q = (0, 1/9, 0)", "equivalent_wavevectors": 2, "frequency_cm-1": 15, "speed_km_per_s": 2.9, "lifetime_ps": 28, "percent_of_heat": 1.9}, {"branch": 3, "at": "q = (1/9, 0, 1/9)", "equivalent_wavevectors": 2, "frequency_cm-1": 28, "speed_km_per_s": 4.5, "lifetime_ps": 13, "percent_of_heat": 1.7}, {"branch": 3, "at": "q = (0, 1/9, 1/9)", "equivalent_wavevectors": 2, "frequency_cm-1": 24, "speed_km_per_s": 3.4, "lifetime_ps": 19, "percent_of_heat": 1.5}, {"branch": 3, "at": "q = (0, 1/9, 0)", "equivalent_wavevectors": 2, "frequency_cm-1": 23, "speed_km_per_s": 3.8, "lifetime_ps": 13, "percent_of_heat": 1.4}, {"branch": 2, "at": "q = (1/9, 1/9, 1/9)", "equivalent_wavevectors": 2, "frequency_cm-1": 22, "speed_km_per_s": 3.0, "lifetime_ps": 22, "percent_of_heat": 1.3}, {"branch": 3, "at": "q = (0, 0, 1/9)", "equivalent_wavevectors": 2, "frequency_cm-1": 14, "speed_km_per_s": 2.6, "lifetime_ps": 25, "percent_of_heat": 1.3}, {"branch": 3, "at": "q = (1/9, 0, −1/9)", "equivalent_wavevectors": 2, "frequency_cm-1": 34, "speed_km_per_s": 4.7, "lifetime_ps": 8.3, "percent_of_heat": 1.2}], "heat_capacity_weighted_anharmonic_linewidth_percent_of_frequency": 4.4, "cubic_forces_at_classical_thermal_displacements_percent_of_harmonic": 23, "four_phonon_percent_of_heat_carrying_phonons_scattering": 13, "tunnelling_percent_of_conductivity": 15}, "structure": {"cell": {"a": 6.437, "b": 6.606, "c": 6.938, "alpha": 84.02, "beta": 88.75, "gamma": 78.58}, "sites": [["Sc", "2i", 0.2077, 0.1918, 0.0655], ["P", "2i", 0.3136, 0.7714, 0.8152], ["Se", "2i", 0.0689, 0.0559, 0.7385], ["Se", "2i", 0.4102, 0.2715, 0.3719], ["S", "2i", 0.1261, 0.5531, 0.8098], ["S", "2i", 0.4148, 0.7874, 0.0916]], "relaxed_in": "r²SCAN+rVV10", "starting_structure": "a calculated one from the Open Quantum Materials Database"}, "ground_state": {"method": "r²SCAN+rVV10", "program": "dft", "energy_above_hull_meV_per_atom": 5, "magnetic_order": "none"}, "notes_on_the_results": {"notes": ["The direction of the lowest principal value lies 4° from the normal to a and b.", "The conductivity would be 15% higher without four-phonon scattering, and 2% lower in the relaxation-time approximation.", "Our own correction for the longest sound waves, which phono3py's mesh samples poorly, gives 10% of the conductivity.", "The grains' walls are taken to scatter every phonon. The conductivity in grains includes 0.17 W/(m K) of tunnelling, which was calculated again with the walls' scattering added to the modes' widths. The values by axis within one grain include tunnelling.", "Tunnelling isn't calculated again for the mean values without four-phonon scattering and with one isotope of each element, but is held at 0.17 W/(m K).", "By the fitted force constants, the lowest optical mode at Γ is 70 cm⁻¹, with 82% of its kinetic energy on Se (60% on Se2 and 22% on Se1); and the lowest mode of the waves that double the cell, at q = (0, 0, 1/2), is 16 cm⁻¹, with 46% of its kinetic energy on Se (29% on Se1 and 17% on Se2), 25% on S (13% on S1 and 12% on S2), 18% on Sc and 11% on P. Under 40 cm⁻¹ the fit can be off by tens of cm⁻¹, and can hide a weak instability. A mode can be low because its atoms are heavy, so these shares needn't show which atom is held most loosely.", "At 600 K its phonons are strongly damped. Heat then also shifts their frequencies, which is left out, and can change the value by a third or more.", "A separate calculation of its harmonic spectrum, by frozen waves, found no imaginary mode at its own wavevectors."]}, "run_times": {"this_property": ["Drawing of randomly displaced supercells: 2 s on 4 vCPUs (AMD EPYC).", "r²SCAN+rVV10 single point, 146 runs: from 5 s (48 atoms, 4 k-points) to 54 s (60 atoms, 12 k-points) on 16 vCPUs, summing to 39 min.", "r²SCAN DFPT permittivity and Born charges with their ground state (12 atoms, 60 k-points, further k-points of its own for the field's response): 34 s on 16 vCPUs (Intel Xeon).", "phono3py and FourPhonon, phonon Boltzmann transport with three-phonon scattering and randomly sampled four-phonon processes, after a fit of force constants to given forces (12 atoms, 729 three-phonon q-points): 7.9 min on 16 vCPUs (AMD EPYC).", "Together these used 13 vCPU-hours."]}}